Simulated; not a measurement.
{"series": "desorption of a radical, as the reaction changes (crystal: 4H-SiC; face: (000-1) with bilayer steps; cover of the other sites: H; other atom's group: H; at a surface Si atom at a step's edge)", "what_changes": "the reaction", "about": "These values are gathered from the members' own records, and the series may have further members that aren't given here. A pair of members is compared in the methods that have both. The methods disagree on it if two put it in opposite orders, each by more than any stated margin, and it's otherwise too close to tell if one is within that margin. Signs are counted likewise. A percentage is null where the mean size is within the margin. Agreement between methods doesn't show that they're right.", "quantities": [{"quantity": "the desorption energy, in eV", "methods_and_checks": ["Plane-wave PAW DFT on slabs in the DFT code, with no zero-point terms. A learned potential proposed the structures, r²SCAN+rVV10 converged them, and any other method is a single point on those. Too few measurements were found to check this sort of step. Against the measured barrier to methyl's desorption from GaAs(001), whose face and coverage needn't be ours, r²SCAN+rVV10 was 0.37 eV too low (19% of its size). On the same structures the error was 0.26 eV (13%) in HSE06-D3(BJ), 0.36 eV (18%) in rev-vdW-DF2, 0.74 eV (38%) in RPBE. RPBE has no dispersion term, so can put a state that dispersion binds, as it does a large adsorbed molecule, far too high. The methods' agreement is therefore also counted without it."], "members": [{"member": "CH₃* → CH₃(g)", "r²SCAN+rVV10": 3.53, "HSE06-D3(BJ)": 3.77, "rev-vdW-DF2": 3.65, "RPBE": 3.08, "ωB97M-V": 3.99}, {"member": "Cl* → Cl(g)", "r²SCAN+rVV10": 4.85, "HSE06-D3(BJ)": 4.95, "rev-vdW-DF2": 4.79, "RPBE": 4.25, "ωB97M-V": 5.1}, {"member": "H* → H(g)", "r²SCAN+rVV10": 3.9, "HSE06-D3(BJ)": 3.93, "rev-vdW-DF2": 3.97, "RPBE": 3.68, "ωB97M-V": 4.17}, {"member": "NH₂* → NH₂(g)", "r²SCAN+rVV10": 4.42, "HSE06-D3(BJ)": 4.56, "rev-vdW-DF2": 4.47, "RPBE": 3.86, "ωB97M-V": 4.82}, {"member": "SiH₃* → SiH₃(g)", "r²SCAN+rVV10": 3.03, "HSE06-D3(BJ)": 3.35, "rev-vdW-DF2": 3.08, "RPBE": 2.5, "ωB97M-V": 3.42}], "agreement": {"margin": 0.03, "all methods but RPBE": {"on_each_member's_sign": {"agree": 5, "disagree": 0}, "on_each_pair's_order": {"agree": 10, "disagree": 0}}, "all methods": {"on_each_member's_sign": {"agree": 5, "disagree": 0}, "on_each_pair's_order": {"agree": 10, "disagree": 0}}, "HSE06-D3(BJ) against r²SCAN+rVV10": {"on_each_member's_sign": {"agree": 5, "disagree": 0}, "on_each_pair's_order": {"agree": 10, "disagree": 0}, "mean_difference": 0.166, "mean_absolute_difference_as_percent_of_the_mean_size": 4.2, "mean_absolute_difference_in_changes_between_members_as_percent_of_their_mean_size": 15.9}, "rev-vdW-DF2 against r²SCAN+rVV10": {"on_each_member's_sign": {"agree": 5, "disagree": 0}, "on_each_pair's_order": {"agree": 10, "disagree": 0}, "mean_difference": 0.046, "mean_absolute_difference_as_percent_of_the_mean_size": 1.8, "mean_absolute_difference_in_changes_between_members_as_percent_of_their_mean_size": 8.4}, "ωB97M-V against r²SCAN+rVV10": {"on_each_member's_sign": {"agree": 5, "disagree": 0}, "on_each_pair's_order": {"agree": 10, "disagree": 0}, "mean_difference": 0.354, "mean_absolute_difference_as_percent_of_the_mean_size": 9.0, "mean_absolute_difference_in_changes_between_members_as_percent_of_their_mean_size": 12.1}, "RPBE against r²SCAN+rVV10": {"on_each_member's_sign": {"agree": 5, "disagree": 0}, "on_each_pair's_order": {"agree": 10, "disagree": 0}, "mean_difference": -0.472, "mean_absolute_difference_as_percent_of_the_mean_size": 12.0, "mean_absolute_difference_in_changes_between_members_as_percent_of_their_mean_size": 19.2}}}]}